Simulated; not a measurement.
{"formula": "Sc3TaRu4", "space_group": "I4/mmm", "property": "Mössbauer parameters", "of": {"nucleus": "99Ru"}, "method": {"name": "r²SCAN", "program": "dft", "known_error": "In our tests its isomer shifts missed 11 measured ones by 0.06 mm/s on average, of a range of 1.9."}, "notes": ["The parameters are for atoms at rest. Velocities are for the γ ray of 89.4 keV. The coupling is eQVzz, for the excited level's tabulated quadrupole moment Q of +231 mb (Stone, IAEA, INDC(NDS)-0833, 2021).", "The isomer shift is against Ru metal, from the density at the nucleus by a straight line that is fitted to the measured shifts of 11 sites. Four of those are complex ions, which we calculated in salts of our own choice. We haven't compared this nucleus's calculated couplings with measured ones.", "Spin–orbit coupling is left out, which can move the gradients at and beside Ta. In our tests it moved some heavy elements' by next to nothing, and Bi's in Bi₂Se₃ by over half."], "values": {"sites": {"Ru": {"isomer_shift_mm_per_s": -0.08, "quadrupole_coupling_mm_per_s": -0.04, "Vzz_1e21_V_per_m2": -0.57, "asymmetry": 0.39, "Vzz_axis": "at right angles to c"}}}, "structure": {"cell": {"a": 4.489, "c": 12.741}, "sites": [["Sc", "2a", 0, 0, 0], ["Sc", "4e", 0, 0, 0.2489], ["Ta", "2b", 0, 0, 0.5], ["Ru", "8g", 0, 0.5, 0.1206]], "relaxed_in": "r²SCAN", "starting_structure": "a calculated one from the Alexandria database"}, "ground_state": {"method": "r²SCAN", "program": "dft", "energy_above_hull_meV_per_atom": 0, "magnetic_order": "none"}, "notes_on_the_results": {"notes": ["By Löwdin's projections, Ru's d orbitals hold 7.52 electrons, and dxy + dx²−y² − (dxz + dyz)/2 − dz² is +0.08, with z along the axis of Vzz. These counts move charge from anions to cations, so they compare only between sites with like neighbours, and to about 0.03 electron. A positive imbalance makes Vzz more positive, but uneven p orbitals, which aren't counted, often outweigh it."]}, "run_times": {"this_property": ["r²SCAN single point with electric field gradients (8 atoms, 3,087 k-points): 10 s on 16 vCPUs (AMD EPYC).", "r²SCAN single point with electric field gradients (8 atoms, 1,600 k-points): 18 s on 4 vCPUs (AMD EPYC).", "r²SCAN single point (8 atoms, 800 k-points): 17 s on 4 vCPUs (AMD EPYC).", "Together these used 5.0 vCPU-minutes."]}}